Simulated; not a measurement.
{"formula": "MnIrGe", "space_group": "P-62m", "property": "relaxed structure and formation energy", "method": {"name": "r²SCAN", "program": "our DFT code", "known_error": "On magnetic metals in our tests, it missed measured formation enthalpies by 0.08 eV per atom and volumes by 2% on average. Its competing phases and elements may have used any of our builds. Put on one zero, their energies agreed within 0.13 meV per atom in nine of ten, but about one magnetic run in fifty ended in another state."}, "notes": ["A learned potential took the relaxation's first steps, and DFT finished it. No distortion of lower symmetry was looked for, except any that an order of spins or orbitals brings, so the crystal may be unstable against one.", "The values with spin–orbit coupling rest on a further run, with no atom moved and the spins started along c. All the others leave it out. In our tests on six compounds, our DFT code and VASP differed by 0.01 eV per atom on average in the coupling's effect on the formation energy.", "The hull is built from a list of measured and predicted phases of these elements, in the same method. Most of those were relaxed by a learned potential and then loosely by DFT, which in a few left the potential's cell as it was.", "In our tests the cohesive energies of 22 transition metals missed by 0.4 eV per atom on average, and a compound carries its elements' errors in proportion.", "The states at the Fermi level are averaged over about 0.1 eV.", "A label such as Ir1 counts that element's sites, in the structure's order.", "The formation energy is relative to antiferromagnetic δ-Mn (lower in r²SCAN than its usual form), fcc Ir and diamond Ge.", "r²SCAN can give a metal moments that are too large, or that the real one lacks, and can choose the wrong order.", "r²SCAN's large moments on Mn made several metals' volumes over 5% too large in our tests."], "structure": {"cell": {"a": 7.134, "c": 3.002}, "sites": [["Mn", "3f", 0.3831, 0, 0], ["Ir", "1a", 0, 0, 0], ["Ir", "2d", "1/3", "2/3", 0.5], ["Ge", "3g", 0.7103, 0, 0.5]], "relaxed_in": "r²SCAN", "before_relaxation": {"source": "a calculated one from the Open Quantum Materials Database", "space_group": "P-62m", "cell": {"a": 7.098, "c": 3.034}, "sites": [["Mn", "3f", 0.382, 0, 0], ["Ir", "1a", 0, 0, 0], ["Ir", "2d", "1/3", "2/3", 0.5], ["Ge", "3g", 0.7087, 0, 0.5]]}}, "values": {"formation_energy_eV_per_atom": -0.387, "energy_above_hull_meV_per_atom": 34, "cohesive_energy_eV_per_atom": 5.13, "band_gap_eV": 0.0, "states_at_fermi_level_per_eV_per_atom": 0.37, "unenhanced_sommerfeld_coefficient_mJ_per_K2_per_mol_of_atoms": 0.86, "density_g_per_cm3": 12.04, "volume_Å3_per_atom": 14.7, "magnetic_order": "antiferromagnetic", "kind_of_order_is_decided_in_this_method": true, "net_moment_μB_per_formula_unit": 0.0, "formation_energy_with_spin_orbit_eV_per_atom": -0.377, "band_gap_with_spin_orbit_eV": 0.0, "states_at_fermi_level_with_spin_orbit_per_eV_per_atom": 0.38, "dimensions_of_bonding": 3, "is_polar": false, "nearest_neighbours_Å": {"Ir–Ge": 2.55, "Mn–Ir": 2.68}, "neighbours": {"Mn": "5 Ir (4 at 2.68 and 1 at 2.73 Å), 6 Ge (2 at 2.78 and 4 at 2.89 Å) and 2 Mn at 3.00 Å", "Ir1": "6 Ge at 2.55 Å, 3 Mn at 2.73 Å and 2 Ir at 3.00 Å", "Ir2": "3 Ge at 2.55 Å, 6 Mn at 2.68 Å and 2 Ir at 3.00 Å", "Ge": "4 Ir at 2.55 Å, 6 Mn (2 at 2.78 and 4 at 2.89 Å) and 2 Ge at 3.00 Å [anticuboctahedron]"}, "lowest_mixture_of_other_formulas": [{"formula": "Ir4Ge5", "space_group": "P-4c2", "share_of_atoms": 0.462, "formation_energy_eV_per_atom": -0.355, "structure_is_from": "the Materials Project"}, {"formula": "Mn3IrGe", "space_group": "P2_13", "share_of_atoms": 0.385, "formation_energy_eV_per_atom": -0.333, "structure_is_from": "the Materials Project"}, {"formula": "Mn2Ir", "space_group": "Cmcm", "share_of_atoms": 0.154, "formation_energy_eV_per_atom": -0.408, "structure_is_from": "Alexandria"}], "energy_above_that_mixture_meV_per_atom": -33}, "notes_on_the_results": {"notes": ["The crystal lies 34 meV per atom above another structure of this formula, one built by analogy with a form of MnRhGe, in space group Ima2. That structure has a formation energy of −0.421 eV per atom and 14.9 Å³ per atom, and is listed with 18 atoms in its primitive cell. On its own mesh of k-points, that structure's gap is zero in r²SCAN."]}, "run_times": {"relaxation_and_ground_state": ["The learned potential PET-OMat, first guess at the structure, which DFT may not use (9 atoms): 8 s on 4 vCPUs (Intel Xeon).", "Our DFT code, r²SCAN single point, 5 runs (9 atoms, spin-polarised): from 15 s (128 k-points) to 46 s (833 k-points) on 4 vCPUs (AMD EPYC), summing to 2.4 min.", "Our DFT code, r²SCAN single point, 8 runs (spin-polarised): from 11 s (18 atoms, 252 k-points, light settings) to 33 s (18 atoms, 234 k-points, light settings) on 16 vCPUs (AMD EPYC), summing to 3.3 min.", "Our DFT code, r²SCAN relaxation, 3 runs (spin-polarised): from 13 s (9 atoms, 351 k-points, 5 steps) to 29 s (18 atoms, 147 k-points, 6 steps) on 16 vCPUs (AMD EPYC), summing to 70 s.", "Our DFT code, r²SCAN single point with band energies (18 atoms, 392 k-points, bands at 92 k-points, spin-polarised): 37 s on 16 vCPUs (AMD EPYC).", "Our DFT code, r²SCAN single point with density of states (18 atoms, 80 k-points, 640-point k-mesh for the density of states, spin-polarised): 24 s on 16 vCPUs (AMD EPYC).", "Our DFT code, r²SCAN+SOC single point with density of states (18 atoms, 80 k-points, 640-point k-mesh for the density of states): 50 s on 16 vCPUs (AMD EPYC).", "Together these used 1.9 vCPU-hours."]}}